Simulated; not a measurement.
{"formula": "Sn(AsO4)(OH)", "space_group": "P-1", "property": "electric field gradients and quadrupole couplings", "method": {"name": "r²SCAN", "program": "dft", "known_error": "In our tests on 74 crystals, 83 quadrupole couplings of various elements lay typically 10% from the measured ones, and within 25% four times in five, though small ones can be far off."}, "notes": ["The gradients are for atoms at rest. Vzz is the tensor's principal value of largest size. A coupling is the size of eQVzz/h, for the isotope's tabulated quadrupole moment Q (Stone, IAEA, INDC(NDS)-0833, 2021). A site's number counts its element's sites in the structure's order.", "Spin–orbit coupling is left out, which can move the gradients at and beside Sn. In our tests it moved some heavy elements' by next to nothing, and Bi's in Bi₂Se₃ by over half.", "Our tests had no ²H. Where water or a CH₃, NH₃ or NH₄ group turns, a measured coupling is an average, and can be far smaller.", "The remaining notes are on the crystal's structure and ground state.", "The gap in r²SCAN is typically 20 to 30% too narrow, by our tests."], "caution": "Some of these results are doubtful; see the notes after them.", "structure": {"cell": {"a": 5.47, "b": 5.487, "c": 7.609, "alpha": 105.29, "beta": 107.97, "gamma": 101.58}, "sites": [["Sn", "1a", 0, 0, 0], ["Sn", "1b", 0, 0, 0.5], ["H", "2i", 0.3116, 0.9364, 0.3057], ["As", "2i", 0.3199, 0.6748, 0.7623], ["O", "2i", 0.0899, 0.6761, 0.866], ["O", "2i", 0.1209, 0.9276, 0.2637], ["O", "2i", 0.2482, 0.3772, 0.5927], ["O", "2i", 0.3276, 0.9044, 0.6481], ["O", "2i", 0.3721, 0.2435, 0.0621]], "relaxed_in": "r²SCAN", "starting_structure": "a guess, made by putting other elements into another crystal's structure, and relaxing or resizing it with learned potentials"}, "values": {"sites": {"Sn1": {"Vzz_1e21_V_per_m2": 5.11, "asymmetry": 0.62}, "Sn2": {"Vzz_1e21_V_per_m2": -2.39, "asymmetry": 0.85}, "H": {"Vzz_1e21_V_per_m2": 3.55, "asymmetry": 0.14, "isotope": "2H", "quadrupole_coupling_size_MHz": 0.245, "highest_NQR_line_MHz": 0.193}, "As": {"Vzz_1e21_V_per_m2": 3.72, "asymmetry": 0.15, "Vzz_axis": "towards a neighbouring O", "isotope": "75As", "quadrupole_coupling_size_MHz": 28.0, "highest_NQR_line_MHz": 14.1}, "O1": {"Vzz_1e21_V_per_m2": 14.0, "asymmetry": 0.45, "isotope": "17O", "quadrupole_coupling_size_MHz": 8.66, "highest_NQR_line_MHz": 2.5}, "O2": {"Vzz_1e21_V_per_m2": -13.6, "asymmetry": 0.41, "isotope": "17O", "quadrupole_coupling_size_MHz": 8.43, "highest_NQR_line_MHz": 2.45}, "O3": {"Vzz_1e21_V_per_m2": 14.8, "asymmetry": 0.31, "isotope": "17O", "quadrupole_coupling_size_MHz": 9.14, "highest_NQR_line_MHz": 2.69}, "O4": {"Vzz_1e21_V_per_m2": 13.0, "asymmetry": 0.66, "isotope": "17O", "quadrupole_coupling_size_MHz": 8.04, "highest_NQR_line_MHz": 2.25}, "O5": {"Vzz_1e21_V_per_m2": 14.4, "asymmetry": 0.4, "isotope": "17O", "quadrupole_coupling_size_MHz": 8.9, "highest_NQR_line_MHz": 2.59}}}, "ground_state": {"method": "r²SCAN", "program": "dft", "energy_above_hull_meV_per_atom": 0, "magnetic_order": "none"}, "notes_on_the_results": {"notes": ["By Löwdin's projections, As's p orbital along the axis of Vzz holds 0.64 electrons, and the two across it 0.65 each on average. These counts move charge from anions to cations, so they compare only between sites with like neighbours, and to about 0.03 electron. In our tests an imbalance of under 0.2 electron followed the gradient poorly.", "Where the asymmetry is near 1, Vzz's sign and axis say little."]}, "run_times": {"this_property": ["r²SCAN single point with electric field gradients (16 atoms, 245 k-points): 7 s on 16 vCPUs (AMD EPYC).", "r²SCAN single point (16 atoms, 245 k-points): 14 s on 16 vCPUs (AMD EPYC).", "Together these used 5.6 vCPU-minutes."]}}